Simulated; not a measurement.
{"formula": "NiNTe", "space_group": "Immm", "property": "band gap", "method": {"name": "HSE06, without phonons or spin–orbit coupling", "program": "dft", "known_error": "In our tests HSE06 closed several narrow gaps, of up to 0.3 eV, and an optical one of 0.75 eV. A zero can also be false where the real crystal has a lower symmetry."}, "notes": ["The calculation keeps the crystal's symmetry, so it could miss a gap that needs orbitals or charges to order, or atoms to pair."], "caution": "The crystal's structure or ground state is in some doubt; see the notes after the results.", "structure": {"cell": {"a": 3.754, "b": 4.046, "c": 16.54}, "sites": [["Ni", "4i", 0, 0, 0.2566], ["N", "4g", 0, 0.3643, 0], ["Te", "4j", 0.5, 0, 0.1575]], "relaxed_in": "r²SCAN+rVV10", "starting_structure": "a calculated one from the Open Quantum Materials Database"}, "values": {"band_gap_eV": 0.0, "band_gap_with_spin_orbit_eV": null}, "ground_state": {"method": "r²SCAN+rVV10", "program": "dft", "energy_above_hull_meV_per_atom": 117, "band_gap_eV": 0.0, "band_gap_with_spin_orbit_eV": 0.0, "magnetic_order": "none"}, "notes_on_the_results": {"notes": ["HSE06 with spin–orbit coupling wasn't run, since so plain a metal would have no gap with it either.", "The remaining notes are on the crystal's structure and ground state.", "Started from a learned potential's guess instead, DFT relaxes the crystal into another form, with space group Immm and 21.08 Å³ per atom, which is 16 meV per atom lower, and which the energy above the hull doesn't count."]}, "run_times": {"this_property": ["HSE06 single point with band energies (6 atoms, 147 k-points, bands at 12 k-points): 26 s on 16 vCPUs (AMD EPYC).", "HSE06 single point (6 atoms, 147 k-points): 15 s on 16 vCPUs (AMD EPYC).", "Together these used 11 vCPU-minutes."]}}